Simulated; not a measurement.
{"material": "amorphous As₄₀Te₃₄Se₂₆", "nominal_atomic_percent": {"As": 40.0, "Se": 26.0, "Te": 34.0}, "how_its_cells_were_made": "A learned potential (a NEP) cooled 6 melts of about 100 atoms (starting temperature 1200 K) at 0.7 K/ps, under 0.3 GPa, and another, PET-MAD, annealed them. VASP, in r²SCAN+rVV10 without spin, then relaxed each glass's atoms and volume at 0 K. The melts were cooled under a load, which was chosen to bring six trial glasses near their measured densities. So fast a quench leaves more disorder than a real glass has, and the composition may really crystallise or unmix.", "cell": "Number 1 of 5. One cell's values scatter about the glass's.", "atoms_in_the_cell": {"As": 40, "Se": 26, "Te": 34}, "structure": {"method": "A learned potential's quench, last relaxed in r²SCAN+rVV10 by our DFT code.", "cubic_cell_side_angstrom": 14.543, "positions_angstrom": {"As": [[4.9, 5.21, 4.34], [12.85, 8.27, 7.66], [8.62, 5.11, 2.06], [1.83, 2.03, 10.5], [4.26, 11.14, 2.68], [6.54, 11.43, 1.59], [5.3, 7.09, 11.71], [11.0, 3.51, 4.33], [4.75, 9.95, 10.12], [1.43, 0.3, 7.7], [2.33, 12.55, 9.61], [10.44, 8.54, 7.09], [10.12, 9.04, 3.55], [4.91, 6.59, 7.46], [9.56, 1.1, 10.57], [1.79, 1.57, 12.96], [13.25, 2.68, 1.61], [12.38, 10.48, 1.12], [1.16, 10.68, 8.32], [8.08, 13.9, 3.42], [9.76, 2.38, 2.36], [13.23, 8.3, 2.06], [8.44, 5.3, 10.89], [1.31, 4.62, 4.43], [8.96, 2.26, 7.0], [12.91, 11.0, 11.77], [5.07, 13.26, 13.41], [12.68, 1.67, 7.06], [10.2, 3.63, 8.73], [5.71, 10.14, 6.83], [11.99, 4.05, 7.09], [6.64, 5.28, 6.2], [7.07, 13.36, 11.79], [13.84, 4.86, 8.58], [10.64, 13.66, 11.72], [7.88, 1.81, 3.85], [3.48, 9.58, 14.39], [2.23, 3.66, 0.97], [1.34, 13.64, 12.95], [13.74, 7.76, 12.66]], "Se": [[3.73, 0.75, 7.41], [2.34, 5.57, 2.47], [7.84, 10.98, 6.1], [0.31, 13.31, 10.81], [4.02, 8.81, 2.06], [9.06, 5.73, 8.57], [4.25, 7.44, 5.26], [3.28, 3.96, 5.66], [10.04, 13.89, 4.82], [6.57, 8.28, 8.12], [7.1, 3.79, 0.07], [12.55, 1.16, 9.41], [7.43, 1.22, 11.73], [2.85, 11.71, 0.83], [0.29, 9.59, 11.47], [10.12, 10.79, 1.93], [13.04, 6.81, 5.77], [12.63, 6.71, 9.56], [8.92, 12.89, 13.25], [6.09, 13.74, 0.98], [0.45, 2.37, 6.85], [5.41, 11.73, 8.64], [12.71, 4.56, 3.01], [11.01, 10.24, 5.46], [3.35, 11.4, 11.46], [0.24, 8.57, 0.21]], "Te": [[11.95, 0.97, 13.12], [2.05, 6.1, 12.76], [4.25, 1.01, 10.11], [4.52, 6.25, 14.12], [11.38, 8.93, 12.48], [5.84, 4.81, 10.48], [6.03, 10.36, 13.79], [8.76, 1.94, 14.29], [2.29, 11.41, 6.05], [0.58, 13.48, 5.57], [2.45, 4.65, 10.44], [4.39, 1.46, 13.26], [11.46, 5.0, 13.44], [9.57, 5.62, 4.6], [1.11, 7.13, 5.52], [11.38, 0.23, 2.8], [13.33, 3.27, 10.68], [7.84, 7.66, 11.87], [12.13, 11.5, 9.25], [13.69, 13.76, 14.42], [7.5, 9.01, 4.16], [5.71, 2.47, 2.48], [10.12, 6.67, 0.54], [6.49, 2.97, 7.42], [6.81, 7.0, 2.0], [4.25, 0.73, 4.2], [14.26, 4.36, 14.38], [0.33, 9.59, 3.72], [1.09, 1.87, 2.47], [6.16, 13.37, 5.18], [13.86, 12.09, 2.68], [8.78, 14.53, 8.33], [9.79, 10.13, 9.09], [2.79, 8.71, 8.77]]}}, "density": {"method": "The volume that VASP's r²SCAN+rVV10 gave after the learned potential's quench.", "known_error": "It was about 4% under the measured density in 32 chalcogenide glasses and films.", "g_per_cm3": 5.07}, "thermal_conductivity": {"method": "Calculated by the harmonic theory of Allen and Feldman, in r²SCAN+rVV10 without spin, by our plane-wave PAW DFT code. That relaxed the cell's atoms again at its volume, to 0.003 eV/Å, and found its force constants by perturbation theory, at 300 eV and Γ. They were interpolated to 4×4×4 wavevectors. The long-ranged forces of the Born charges are left out in this cell, where the filled and empty levels at that k-point, which may be a defect's, lie within 0.5 eV, and the levels there are smeared by 0.05 eV. A mode's diffusivity sums its couplings to the others by the heat flux, and we gave that sum's delta function a Gaussian's standard deviation of 0.34 meV, which is four spacings of the lower half of the modes. The modes have Bose–Einstein statistics, and the structure is frozen at every temperature. Anharmonicity, the long free paths of sound waves, any electrons' heat and a film's interfaces are left out.", "known_error": "It usually reads low, and it failed its check on changes. For about 35 chalcogenide glasses and films at room temperature, it gave a median of about 0.75 of the measured value, and 0.6 to 1.15 for eight in ten. Most bulk selenides read about 0.7, as did Ge₂Sb₂Te₅, the best-measured film, while one laboratory's films and two Te-rich glasses mostly read high. It followed the changes among bulk Ge–Ga–Se glasses, but among like tellurides it did worse than assuming none. Other temperatures are unchecked, and many such glasses soften or crystallise below 600 K.", "cautions": ["Some of these results are doubtful; see the notes after them."], "at_300_k_w_per_m_k": 0.14, "along_x_y_and_z_at_300_k_w_per_m_k": [0.156, 0.134, 0.132], "by_temperature_w_per_m_k": {"100 K": 0.131, "150 K": 0.136, "200 K": 0.139, "250 K": 0.14, "300 K": 0.14, "400 K": 0.141, "500 K": 0.141, "600 K": 0.142}, "notes_on_the_results": {"cautions": ["In this cell, some interpolated modes away from Γ are imaginary, and are left out."]}}, "notes_on_the_results": {"remarks": ["One melt gave no relaxation. The relaxation stalled."]}, "run_times": ["r²SCAN+rVV10 relaxation, perturbation theory and Allen–Feldman sums in our DFT code (100 atoms): 898 s on 16 vCPUs (AMD EPYC)."]}